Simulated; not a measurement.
{"material": "amorphous As₈Se₆₅Te₂₇", "family": "infrared chalcogenide glasses", "design": {"base": "Se", "second": "Te", "second_percent": 27, "third": "As", "third_percent": 8, "fourth": null, "fourth_percent": 0}, "nominal_atomic_percent": {"As": 8.0, "Se": 65.0, "Te": 27.0}, "method": "A learned potential (a NEP) made 4 melts of about 100 atoms at 1400 K. The DFT code then cooled them on r²SCAN+rVV10's own forces, from 1200 to 300 K at 14 K/ps under 0.3 GPa, at Γ, with large-core PAW datasets, a cutoff of 300 eV, a smearing of 0.15 eV, steps of 10 fs and a loose convergence of the electrons. It then relaxed the atoms and the volume at 0 K, with its usual datasets. The load was chosen to bring six trial glasses near their measured densities when a learned potential cooled them. So fast a quench leaves more disorder than a real glass has, and the composition may really crystallise or unmix. The DFT code calculated the cells in r²SCAN+rVV10 at Γ, without spin. A cell counts as relaxed if no force is over 0.15 eV/Å. A learned potential proposes how the ions follow a strain or a field, and directions in which it slides are pinned. That can leave one cell's modulus a fifth too high. The moduli are Voigt's averages, an upper bound. Neighbours are counted within 0.4 Å of the sum of their covalent radii but not across four-membered rings, and their means are over the atoms. The mean bond length averages each kind of bond's median. The formation energy is from the elements' crystals, in the same build and at the same cutoff but on their own k-meshes, with no correction. The electrons' responses are plain r²SCAN's. ε∞ and the Born charges are by perturbation theory, on a shifted 2×2×2 mesh. The spectrum is the DFT code's, of independent electrons on a 2×2×2 mesh, with the empty bands raised by HSE06's shift. Tauc's line is fitted where α is 100,000 to 400,000 per cm. The index is at 1550 nm, from that spectrum alone. The index leaves out the defects' absorption, below the Tauc gap or under 0.25 eV in r²SCAN. From that cut up to the foot of the range of Tauc's fit, or to 0.2 eV above the cut if that is higher, ε₂ is capped by a curve of Tauc's form, (1 − cut/E)², which is scaled to meet the spectrum there, so that ε₂ falls to zero with no step. That shape is a choice. The index's standard error holds the cut and the cap still. A nearly gapless cell's index can be a fifth from the others'. In plain r²SCAN the mean gap of the cells is 0.98 eV at Γ, but 0.91 eV on the spectrum's mesh, so a gap at Γ can overstate a cell's band gap.", "check_against_measurements": "None of these values has been checked against measurements.", "density_g_per_cm3": {"mean": 4.688, "standard_error": 0.028, "cells": 4}, "youngs_modulus_gpa": null, "refractive_index": {"mean": 3.043, "standard_error": 0.041, "cells": 4}, "static_dielectric_constant": {"mean": 13.137, "standard_error": 0.731, "cells": 4}, "tauc_gap_ev": {"mean": 1.246, "standard_error": 0.03, "cells": 4}, "mean_coordination": {"mean": 2.125, "standard_error": 0.021, "cells": 4}, "mean_bond_length_angstrom": {"mean": 2.489, "standard_error": 0.005, "cells": 4}, "formation_energy_ev_per_atom": {"mean": 0.064, "standard_error": 0.003, "cells": 4}, "reuss_lower_bound_on_youngs_modulus_gpa": null, "neighbours": {"As": {"As": {"number": 0.062, "median_distance_angstrom": 2.491}, "Se": {"number": 2.562, "median_distance_angstrom": 2.422}, "Te": {"number": 0.375, "median_distance_angstrom": 2.646}}, "Se": {"As": {"number": 0.315, "median_distance_angstrom": 2.422}, "Se": {"number": 1.038, "median_distance_angstrom": 2.361}, "Te": {"number": 0.65, "median_distance_angstrom": 2.567}}, "Te": {"As": {"number": 0.111, "median_distance_angstrom": 2.646}, "Se": {"number": 1.565, "median_distance_angstrom": 2.567}, "Te": {"number": 0.481, "median_distance_angstrom": 2.782}}}, "spectrum": {"note": "Near and below the gap it includes the defect states that so fast a quench leaves. There one cell's transition can dominate, and so coarse a mesh can exaggerate it.", "photon_energy_ev": [0.2, 0.7, 1.2, 1.7, 2.2, 2.7, 3.2, 3.7, 4.2], "epsilon_2": [0.0, 0.0, 0.018, 2.291, 6.972, 9.578, 10.654, 10.45, 9.203]}, "each_cells_hse06_gap_between_levels_at_gamma_ev": [1.49, 1.537, 1.323, 1.324], "hse06_shift_of_the_spectrum_ev": 0.47, "each_cells_refractive_index": [2.948, 3.039, 3.149, 3.031], "notes_on_the_results": {"why_null": "Values of youngs_modulus_gpa and reuss_lower_bound_on_youngs_modulus_gpa that aren't known to be sound are left out.", "remarks": ["HSE06's highest filled and lowest empty levels at Γ may be a defect's.", "HSE06's shift is how much further apart it puts the six levels on each side of the gap, on average, than r²SCAN does.", "Tauc's line is fitted to the cells' mean r²SCAN spectrum of independent electrons, raised by HSE06's shift, where α is 100,000 to 400,000 cm⁻¹.", "The cells that have a spectrum have a mean density of 4.688 g/cm³.", "The index depends on the place and the shape of its cut. With a linear ramp from 0.2 eV below the cut to 0.2 eV above it, in place of the cap, it would be 3.044."]}, "run_times": ["melt and quench on a learned NEP in LAMMPS, and an anneal on PET-MAD-S 1.6, of which only 4 hot melts are used here, 6 runs (100 atoms): 1,087 to 1,155 s each on 4 vCPUs (AMD EPYC).", "r²SCAN+rVV10 dynamics in the DFT code, for one of a quench's four stages, 16 runs (100 atoms): 170 to 289 s each on one H100.", "r²SCAN+rVV10 relaxation, 4 runs (100 atoms): 261 to 950 s each on 8 vCPUs (AMD EPYC, Intel Xeon).", "r²SCAN optical spectrum and HSE06 levels in the DFT code, 4 runs (100 atoms): 132 to 199 s each on 16 vCPUs (AMD EPYC).", "r²SCAN+rVV10 elastic constants in the DFT code, with the ions' moves proposed by the learned potential PET-MAD-S 1.6, 4 runs (100 atoms): 244 to 436 s each on 16 vCPUs (AMD EPYC, Intel Xeon).", "r²SCAN response to a field in the DFT code, 4 runs (100 atoms): 22 to 30 s each on one H100.", "r²SCAN+rVV10 force constants in the DFT code, along moves proposed by the learned potential PET-MAD-S 1.6, 4 runs (100 atoms): 154 to 247 s each on 16 vCPUs (AMD EPYC)."]}